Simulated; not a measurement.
{"formula": "YCo4Si6", "space_group": "I-42m", "property": "plasma frequency and Fermi velocity", "method": {"name": "r²SCAN", "program": "The DFT code and BoltzTraP2 26.3.1", "known_error": "In our tests on 28 metals, its plasma frequencies missed the measured ones by 13% in the median and were mostly too high, most of all in the magnets Fe and FeSn, at 1.7 and 2.6 times the measured."}, "notes": ["BoltzTraP2 interpolated the bands from 349 irreducible k-points. The sums over the Fermi surface are at 300 K, without spin–orbit coupling. The plasma frequency is Drude's, unscreened. All electrons are taken to have one mean free path λ, which isn't calculated. Correlations that make electrons heavier are left out.", "The remaining notes are on the crystal's structure and ground state.", "r²SCAN puts the magnetic metals Cr, Fe and Co too low in energy beside many of their compounds, so one that has been made can seem unstable, most of all where that element is among its competing phases."], "structure": {"cell": {"a": 6.038, "c": 8.209}, "sites": [["Y", "2a", 0, 0, 0], ["Co", "8i", 0.1723, 0.1723, 0.4097], ["Si", "4c", 0, 0.5, 0], ["Si", "8i", 0.1821, 0.1821, 0.6914]], "relaxed_in": "r²SCAN", "starting_structure": "a calculated one from the Open Quantum Materials Database"}, "values": {"plasma_frequency_eV": 2.65, "rms_fermi_velocity_1e5_m_per_s": 2.93, "resistivity_times_mean_free_path_1e-16_ohm_m2": 22.9, "lowest_plasma_frequency_eV": 1.54, "highest_plasma_frequency_eV": 3.06, "resistivity_times_mean_free_path_along_best_axis_1e-16_ohm_m2": 17.8, "resistivity_times_mean_free_path_along_worst_axis_1e-16_ohm_m2": 52.9}, "ground_state": {"method": "r²SCAN", "program": "dft", "energy_above_hull_meV_per_atom": 106, "magnetic_order": "none"}, "notes_on_the_results": {"notes": ["The plasma frequency is 3.06 eV in the ab plane and 1.54 along c, with a root mean square of 2.65. On their own k-mesh, these sums have 0.42 states per eV and atom at the Fermi level.", "The resistivity times λ is 17.8 × 10⁻¹⁶ Ω m² in the ab plane and 52.9 along c, with a harmonic mean of 22.9."]}, "run_times": {"this_property": ["r²SCAN single point with band energies (11 atoms, 7×7×7 k-mesh, bands at 59 k-points): 13 s on 4 vCPUs (AMD EPYC).", "r²SCAN single point with band energies, 4 runs (11 atoms, 7×7×7 k-mesh): from 15 s (bands at 349 k-points) to 34 s (bands at 126 k-points) on 16 vCPUs, summing to 85 s.", "BoltzTraP2, band interpolation and Boltzmann transport, 3 runs (11 atoms, 4 bands): from 4 s (59 irreducible k-points) to 4 s (349 irreducible k-points) on 4 vCPUs (AMD EPYC), summing to 12 s.", "Together these used 24 vCPU-minutes."]}}